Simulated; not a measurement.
{"material": "amorphous SiO₂/largely crystalline HfO₂ with an oxide layer of 75% Zr and 25% Lu", "family": "dipole layers between amorphous silica and largely crystalline hafnia", "design": {"dopant": "Zr", "codopant": "Lu", "share": 25}, "added_cations_1e14_per_cm2": {"Lu": 1.81, "Zr": 5.44}, "method": "Learned potentials made this structure. NEP89 quenched the two films, and PET-MAD relaxed them, and then, with every mass set to 25 u, melted the middle of the stack at 5000 K, held it at 3200 K for 4.5 ps, cooled it to 1400 K in 9 ps and then to 100 K, and relaxed it. r²SCAN at 500 eV (PAW, Γ point, dipole correction) then relaxed it for up to 12 steps, towards 0.12 eV/Å. Atoms tagged 0 stayed where the potentials put them, and those tagged 2 moved as one body. The undoped stacks' and crystalline oxides' values were calculated beforehand in the DFT code, with the same PAW files. A threshold shift is the vacuum step of a blank, which is the same stack with a layer of HfO₂, less this stack's.", "check_against_measurements": "This method missed its check: for six elements, differences between mean shifts were 0.32 V off, where 0.25 was allowed and predicting no change gives 0.44. That supports a large change's direction, and not its size. The other quantities are unchecked. No measured shift was compared for Lu. No measured shift was compared for Zr.", "limits": "There is no silicon channel, gate metal or fixed charge, and the layer was put at the interface by hand. The potentials have no explicit long-range electrostatics. PET-MAD's energies favour large dipoles more than r²SCAN's do, so it probably exaggerates differences between layers. The slab's free faces can set its gap. The melt's height is fixed by an assumed volume for each oxide, which the added thickness mostly repeats.", "note": "This is one small glass. Its step scatters from glass to glass by 0.6 to 1.2 V, depending on the layer, so only the mean of many is a prediction. A state's shares are as the DFT code divides it among the atoms, and another division would give other shares.", "zero_of_the_shifts": "The blank only adds HfO₂ to HfO₂, which should shift nothing, yet its vacuum step lies 0.26 ± 0.05 V from that of the stack with no layer, for an unknown cause. So the zero of these shifts is unsure by about that much, and those from the blank were mostly more negative than the measured ones. This layer's mean shift is negative from the blank and positive from the stack with no layer, so the calculation doesn't show which way it moves a threshold.", "threshold_shift_of_all_cells_V": {"mean": -0.093, "standard_error": 0.061, "cells": 127, "mean_from_the_stack_with_no_layer": 0.165}, "r2SCAN": {"vacuum_step_hafnia_less_silica_eV": -2.533, "slab_gap_eV": 3.777, "highest_filled_state_shares": {"O": 0.89, "Si": 0.03, "Hf": 0.0, "Zr": 0.0, "Lu": 0.07}, "lowest_empty_state_shares": {"O": 0.37, "Si": 0.01, "Hf": 0.37, "Zr": 0.25, "Lu": 0.0}, "threshold_shift_V": 1.526, "largest_force_left_eV_per_angstrom": 0.092, "dopants": {"Lu": {"effective_coordination_number": 4.62, "oxygen_bond_angstrom": 2.124, "share_of_its_oxygens_on_Si": 0.8, "share_of_its_oxygens_on_Hf": 0.2}, "Zr": {"effective_coordination_number": 5.49, "oxygen_bond_angstrom": 2.096, "share_of_its_oxygens_on_Si": 0.5, "share_of_its_oxygens_on_Hf": 0.42}}, "Si_O_Si_bridges": 40, "oxygens_on_one_Si": 16, "O_O_bonds": 0}, "structure_from_the_learned_potentials": {"cell_angstrom": [10.5, 10.5, 29.0], "elements": "O Si O Si O O O O O O Si O Si O O O O Si O Si O O O Si O O Si O O O O Si Si Si O O Si O Si O O O O O O O Si Si Si O Si O Si Si O Si O O O O Si O Si Si O O O O O O Si O O Hf O O Hf Hf Hf Hf O Hf O O Hf O Hf Hf Hf Hf O Hf O O O Hf O O Hf Hf O O O O O O O O O O O Hf Hf O O O O O Hf O Hf Hf O Hf Hf O O O Hf O O O O O O O Hf O O O O O O O O O Zr Lu O O O O O O Zr Zr Lu O O Zr O O Zr Zr O O O", "tags": "01110011101001001010010001100110000011100011000111010000011110111111101121121222211212222111122112211222212212121121222121121112222112111112121111111111111111111111111", "positions_angstrom": [[3.092, 1.121, 7.541], [1.704, 9.769, 11.179], [5.484, 5.58, 9.508], [6.642, 9.446, 11.108], [2.183, 6.984, 5.75], [3.866, 6.94, 7.791], [1.76, 2.315, 9.465], [0.153, 9.422, 11.64], [5.545, 3.144, 10.911], [9.058, 6.115, 8.459], [2.63, 9.891, 13.74], [5.565, 9.463, 7.383], [1.804, 0.98, 8.507], [0.041, 6.768, 10.569], [3.583, 2.873, 5.727], [0.832, 9.074, 6.389], [7.531, 1.663, 10.044], [8.568, 6.41, 6.949], [1.781, 10.317, 9.648], [7.041, 9.083, 7.945], [3.903, 4.361, 8.024], [0.388, 3.468, 14.162], [1.005, 6.893, 8.062], [4.42, 4.039, 6.51], [9.868, 6.897, 6.06], [2.654, 8.507, 11.331], [6.427, 1.787, 11.234], [9.535, 0.22, 5.38], [8.294, 2.97, 8.01], [9.85, 0.601, 13.413], [5.914, 8.384, 12.087], [8.001, 0.454, 5.913], [0.483, 0.132, 6.115], [3.167, 1.306, 5.936], [6.786, 10.088, 5.175], [8.024, 4.979, 6.326], [4.407, 4.689, 14.625], [6.349, 5.515, 11.924], [7.02, 5.124, 13.34], [7.524, 7.674, 7.191], [7.779, 2.079, 5.735], [0.487, 0.898, 7.562], [6.925, 8.974, 9.564], [7.175, 6.587, 14.081], [7.997, 10.326, 7.442], [5.934, 3.531, 6.717], [3.774, 6.914, 6.146], [8.414, 2.933, 9.609], [1.62, 4.158, 13.361], [9.164, 8.82, 14.092], [7.532, 3.424, 6.658], [4.634, 4.475, 16.232], [3.947, 5.738, 8.897], [5.308, 9.598, 5.786], [4.627, 8.132, 5.435], [0.841, 7.464, 6.538], [4.285, 0.281, 5.368], [7.743, 4.294, 10.16], [1.536, 5.798, 13.486], [8.088, 9.744, 11.798], [9.416, 9.671, 12.685], [4.343, 5.45, 5.682], [0.029, 6.128, 9.127], [6.21, 4.633, 10.576], [9.829, 2.728, 10.437], [9.832, 6.24, 15.023], [1.414, 3.818, 11.737], [0.579, 4.594, 9.224], [5.727, 0.321, 11.175], [1.712, 0.873, 5.304], [0.838, 3.378, 10.236], [7.223, 1.971, 12.629], [3.663, 3.119, 21.818], [6.568, 8.344, 18.487], [2.507, 1.213, 20.211], [8.864, 8.365, 23.772], [1.528, 8.302, 18.156], [10.161, 3.114, 23.401], [2.249, 8.366, 22.3], [4.913, 3.114, 23.402], [6.384, 10.114, 22.01], [6.314, 1.197, 17.994], [0.219, 9.743, 18.956], [8.913, 6.613, 21.815], [8.983, 10.351, 19.724], [8.864, 1.367, 23.772], [10.16, 6.614, 23.4], [10.162, 10.113, 23.401], [7.498, 1.364, 22.297], [1.159, 4.959, 18.552], [2.514, 8.491, 20.057], [3.599, 3.023, 19.742], [4.906, 1.436, 19.389], [8.913, 10.113, 21.815], [3.615, 8.367, 23.776], [6.138, 4.76, 17.458], [0.192, 1.083, 16.775], [3.614, 4.871, 23.777], [2.248, 4.867, 22.301], [4.102, 6.41, 19.666], [7.776, 5.291, 16.345], [0.805, 4.864, 23.823], [3.614, 1.368, 23.775], [8.864, 4.866, 23.773], [1.136, 6.616, 22.012], [7.143, 3.043, 18.066], [8.914, 3.115, 21.814], [6.057, 8.364, 23.821], [10.096, 1.64, 19.64], [6.386, 3.114, 22.012], [5.605, 6.603, 18.145], [4.912, 10.114, 23.402], [1.124, 1.195, 18.417], [7.952, 8.384, 20.139], [6.056, 1.364, 23.823], [8.236, 7.31, 17.848], [1.135, 3.115, 22.013], [1.135, 10.116, 22.012], [7.499, 4.864, 22.297], [7.666, 1.425, 20.145], [2.248, 1.366, 22.301], [9.012, 6.5, 19.7], [9.869, 3.857, 17.823], [7.498, 8.365, 22.297], [3.879, 10.005, 19.734], [0.249, 6.876, 18.834], [5.133, 8.266, 20.019], [3.663, 10.116, 21.817], [4.912, 6.614, 23.401], [6.384, 6.614, 22.01], [3.664, 6.617, 21.817], [7.663, 4.985, 20.015], [5.122, 9.712, 18.027], [0.806, 8.365, 23.825], [5.174, 1.12, 16.392], [7.692, 10.18, 18.139], [8.798, 3.264, 19.552], [4.898, 4.474, 19.203], [2.555, 4.834, 20.223], [0.806, 1.364, 23.825], [2.681, 6.492, 18.352], [6.056, 4.863, 23.823], [2.704, 8.192, 16.422], [4.154, 9.42, 14.166], [10.2, 4.771, 20.043], [1.556, 8.673, 13.966], [1.313, 6.968, 15.267], [1.831, 6.677, 11.519], [2.969, 5.765, 10.122], [2.115, 3.05, 18.359], [2.315, 0.247, 12.4], [4.239, 6.303, 14.283], [2.355, 0.293, 15.104], [3.126, 3.872, 13.984], [9.644, 4.32, 15.858], [8.948, 2.473, 13.454], [0.194, 10.19, 15.28], [8.456, 4.448, 13.306], [0.103, 8.305, 16.422], [5.523, 7.83, 13.944], [1.131, 5.29, 16.494], [6.39, 8.398, 15.749], [8.367, 7.394, 15.704], [3.978, 10.008, 16.261], [8.664, 2.615, 15.334], [5.854, 4.222, 14.042], [2.656, 10.274, 17.991]]}, "structure_after_r2SCAN": {"cell_angstrom": [10.5, 10.5, 29.0], "elements": "O Si O Si O O O O O O Si O Si O O O O Si O Si O O O Si O O Si O O O O Si Si Si O O Si O Si O O O O O O O Si Si Si O Si O Si Si O Si O O O O Si O Si Si O O O O O O Si O O Hf O O Hf Hf Hf Hf O Hf O O Hf O Hf Hf Hf Hf O Hf O O O Hf O O Hf Hf O O O O O O O O O O O Hf Hf O O O O O Hf O Hf Hf O Hf Hf O O O Hf O O O O O O O Hf O O O O O O O O O Zr Lu O O O O O O Zr Zr Lu O O Zr O O Zr Zr O O O", "tags": "01110011101001001010010001100110000011100011000111010000011110111111101121121222211212222111122112211222212212121121222121121112222112111112121111111111111111111111111", "positions_angstrom": [[3.092, 1.121, 7.541], [1.642, 9.783, 11.061], [5.5, 5.631, 9.447], [6.547, 9.51, 11.044], [2.183, 6.984, 5.75], [3.866, 6.94, 7.791], [1.726, 2.268, 9.513], [0.073, 9.463, 11.473], [5.482, 3.198, 10.806], [9.058, 6.115, 8.459], [2.519, 9.987, 13.544], [5.565, 9.463, 7.383], [1.804, 0.98, 8.507], [0.051, 6.737, 10.56], [3.583, 2.873, 5.727], [0.832, 9.074, 6.389], [7.499, 1.687, 10.026], [8.568, 6.41, 6.949], [1.792, 10.234, 9.528], [7.041, 9.083, 7.945], [3.903, 4.361, 8.024], [0.344, 3.528, 14.073], [1.005, 6.893, 8.062], [4.42, 4.039, 6.51], [9.868, 6.897, 6.06], [2.631, 8.566, 11.336], [6.338, 1.838, 11.153], [9.535, 0.22, 5.38], [8.294, 2.97, 8.01], [9.79, 0.703, 13.208], [5.83, 8.477, 12.064], [8.001, 0.454, 5.913], [0.483, 0.132, 6.115], [3.167, 1.306, 5.936], [6.786, 10.088, 5.175], [8.024, 4.979, 6.326], [4.364, 4.784, 14.556], [6.31, 5.566, 11.851], [6.97, 5.247, 13.277], [7.524, 7.674, 7.191], [7.779, 2.079, 5.735], [0.487, 0.898, 7.562], [6.872, 8.962, 9.551], [7.092, 6.729, 13.975], [7.997, 10.326, 7.442], [5.934, 3.531, 6.717], [3.774, 6.914, 6.146], [8.398, 2.947, 9.602], [1.606, 4.191, 13.309], [9.074, 8.943, 13.93], [7.532, 3.424, 6.658], [4.56, 4.602, 16.165], [3.947, 5.738, 8.897], [5.308, 9.598, 5.786], [4.627, 8.132, 5.435], [0.841, 7.464, 6.538], [4.285, 0.281, 5.368], [7.734, 4.308, 10.158], [1.521, 5.829, 13.447], [7.998, 9.86, 11.682], [9.346, 9.759, 12.513], [4.343, 5.45, 5.682], [0.031, 6.111, 9.106], [6.193, 4.67, 10.515], [9.796, 2.764, 10.476], [9.758, 6.363, 14.807], [1.428, 3.846, 11.699], [0.572, 4.569, 9.189], [5.628, 0.38, 11.082], [1.712, 0.873, 5.304], [0.822, 3.379, 10.228], [7.097, 2.056, 12.568], [3.469, 3.356, 21.557], [6.389, 8.569, 18.132], [2.326, 1.461, 19.973], [8.67, 8.602, 23.512], [1.336, 8.534, 17.955], [9.966, 3.351, 23.14], [2.055, 8.604, 22.039], [4.718, 3.352, 23.141], [6.19, 10.352, 21.749], [6.142, 1.408, 17.724], [0.034, 9.975, 18.733], [8.719, 6.851, 21.554], [8.78, 10.556, 19.463], [8.669, 1.604, 23.511], [9.966, 6.851, 23.139], [9.968, 10.351, 23.14], [7.304, 1.602, 22.036], [0.991, 5.167, 18.343], [2.323, 8.747, 19.826], [3.447, 3.256, 19.488], [4.727, 1.673, 19.124], [8.718, 10.35, 21.554], [3.421, 8.604, 23.515], [6.081, 4.98, 17.336], [0.049, 1.254, 16.553], [3.42, 5.108, 23.516], [2.054, 5.105, 22.04], [3.945, 6.646, 19.412], [7.725, 5.448, 16.209], [0.611, 5.102, 23.562], [3.42, 1.605, 23.514], [8.67, 5.103, 23.512], [0.941, 6.854, 21.751], [7.012, 3.222, 17.85], [8.72, 3.352, 21.553], [5.863, 8.601, 23.56], [9.905, 1.842, 19.435], [6.192, 3.351, 21.751], [5.443, 6.815, 17.914], [4.718, 10.351, 23.141], [0.935, 1.459, 18.201], [7.746, 8.623, 19.876], [5.862, 1.601, 23.562], [8.104, 7.514, 17.646], [0.941, 3.352, 21.752], [0.941, 10.354, 21.752], [7.305, 5.102, 22.036], [7.468, 1.628, 19.9], [2.053, 1.603, 22.04], [8.828, 6.736, 19.453], [9.765, 3.956, 17.609], [7.304, 8.602, 22.036], [3.709, 10.248, 19.484], [0.092, 7.088, 18.632], [4.945, 8.517, 19.717], [3.469, 10.353, 21.556], [4.717, 6.851, 23.14], [6.19, 6.851, 21.749], [3.47, 6.855, 21.556], [7.472, 5.215, 19.717], [4.951, 9.983, 17.766], [0.612, 8.602, 23.564], [4.992, 1.386, 16.131], [7.535, 10.416, 17.849], [8.635, 3.461, 19.305], [4.762, 4.711, 19.043], [2.373, 5.057, 19.976], [0.612, 1.601, 23.564], [2.518, 6.724, 18.122], [5.862, 5.101, 23.562], [2.507, 8.446, 16.245], [4.032, 9.556, 14.057], [10.0, 4.992, 19.797], [1.443, 8.774, 13.804], [1.192, 7.1, 15.106], [1.846, 6.703, 11.499], [2.987, 5.757, 10.134], [1.978, 3.274, 18.112], [2.203, 0.348, 12.212], [4.19, 6.398, 14.21], [2.18, 0.472, 14.843], [3.115, 3.919, 13.92], [9.536, 4.423, 15.636], [8.86, 2.562, 13.273], [0.064, 10.336, 15.094], [8.416, 4.572, 13.287], [-0.093, 8.445, 16.237], [5.434, 7.967, 13.919], [1.002, 5.436, 16.308], [6.348, 8.532, 15.712], [8.348, 7.547, 15.541], [3.755, 10.319, 16.06], [8.585, 2.68, 15.151], [5.825, 4.339, 14.004], [2.472, 10.541, 17.775]]}, "run_times": ["melt and quench of 2 cells with the learned potential PET-MAD, 64 runs (167 atoms): 2,313 to 8,141 s each on 4 vCPUs (AMD EPYC, Intel Xeon).", "r²SCAN relaxation, 128 runs (167 atoms): 123 to 738 s each on 16 vCPUs (AMD EPYC, Intel Xeon).", "HSE06 single point, 4 runs (167 atoms): 659 to 696 s each on 16 vCPUs (AMD EPYC)."]}